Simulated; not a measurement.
{"formula": "KLi2AsS4", "space_group": "I-42m", "property": "electric field gradients and quadrupole couplings", "method": {"name": "r²SCAN", "program": "dft", "known_error": "In our tests on 74 crystals, 83 quadrupole couplings of various elements lay typically 10% from the measured ones, and within 25% four times in five, though small ones can be far off."}, "notes": ["The gradients are for atoms at rest. Vzz is the tensor's principal value of largest size. A coupling is the size of eQVzz/h, for the isotope's tabulated quadrupole moment Q (Stone, IAEA, INDC(NDS)-0833, 2021).", "The remaining notes are on the crystal's structure and ground state.", "The gap in r²SCAN is typically 20 to 30% too narrow, by our tests."], "structure": {"cell": {"a": 6.59, "c": 8.262}, "sites": [["K", "2a", 0, 0, 0], ["Li", "4d", 0, 0.5, 0.25], ["As", "2b", 0, 0, 0.5], ["S", "8i", 0.1909, 0.1909, 0.3487]], "relaxed_in": "r²SCAN", "starting_structure": "a calculated one from the Alexandria database"}, "values": {"sites": {"K": {"Vzz_1e21_V_per_m2": 0.27, "asymmetry": 0.0, "isotope": "39K", "quadrupole_coupling_size_MHz": 0.389, "highest_NQR_line_MHz": 0.195}, "Li": {"Vzz_1e21_V_per_m2": 0.144, "asymmetry": 0.0, "isotope": "7Li", "quadrupole_coupling_size_MHz": 0.139, "highest_NQR_line_MHz": 0.07}, "As": {"Vzz_1e21_V_per_m2": -0.11, "asymmetry": 0.0, "Vzz_axis": "along c", "isotope": "75As", "quadrupole_coupling_size_MHz": 0.826, "highest_NQR_line_MHz": 0.413}, "S": {"Vzz_1e21_V_per_m2": 22.1, "asymmetry": 0.13, "isotope": "33S", "quadrupole_coupling_size_MHz": 37.1, "highest_NQR_line_MHz": 18.6}}}, "ground_state": {"method": "r²SCAN", "program": "dft", "energy_above_hull_meV_per_atom": 0, "magnetic_order": "none"}, "notes_on_the_results": {"notes": ["By Löwdin's projections, As's p orbital along the axis of Vzz holds 0.92 electrons, and the two across it 0.90 each on average. These counts move charge from anions to cations, so they compare only between sites with like neighbours, and to about 0.03 electron. In our tests an imbalance of under 0.2 electron followed the gradient poorly."]}, "run_times": {"this_property": ["r²SCAN single point with electric field gradients (8 atoms, 192 k-points): 10 s on 4 vCPUs (Intel Xeon).", "r²SCAN single point (8 atoms, 192 k-points): 14 s on 4 vCPUs (Intel Xeon).", "Together these used 96 vCPU-seconds."]}}